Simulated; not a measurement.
{"formula": "NbNi3", "space_group": "Pmmn", "property": "relaxed structure and ground state", "method": {"name": "PBE", "program": "VASP 6.6.1", "in_general": "The crystal is relaxed with density functional theory in VASP, a plane-wave PAW code, using PBE, a GGA functional, with spin. DFT starts from a learned potential's guess (PET-MAD or PET-OMat) where that lies near the starting structure, and from the starting structure too where the guess goes far. A few collinear magnetic orders are tried wherever a moment survives, and the relaxation keeps the starting symmetry unless such an order lowers it. All this is at 0 K, for perfectly ordered crystals, without zero-point energy, spin–orbit coupling, a Hubbard U or long-range dispersion forces. VASP gives the energies, forces and stresses, and our own optimiser moves the atoms and the cell, with the stress corrected for the finite cutoff."}, "structure": {"origin_choice": 2, "cell": {"a": 4.256, "b": 5.119, "c": 4.556}, "sites": [["Nb", "2a", 0.25, 0.25, 0.151], ["Ni", "2b", 0.25, 0.75, 0.1816], ["Ni", "4e", 0.25, 0.0007, 0.6593]], "relaxed_in": "PBE", "starting_structure": "a measured one from the Crystallography Open Database", "before_relaxation": {"space_group": "Pmmn", "origin_choice": 2, "cell": {"a": 4.25, "b": 5.11, "c": 4.54}, "sites": [["Nb", "2a", 0.25, 0.25, 0.167], ["Ni", "2b", 0.25, 0.75, 0.167], ["Ni", "4e", 0.25, 0, 0.667]]}}, "values": {"volume_Å3_per_atom": 12.41, "density_g_per_cm3": 9.0, "formation_energy_eV_per_atom": -0.315, "band_gap_eV": 0.0, "magnetic_order": "none"}, "measured": ["Measured at an unlisted temperature: a = 4.250 Å, b = 5.110 Å and c = 4.540 Å (Zhurnal Neorganicheskoi Khimii 3, 1626, 1958; COD 1522733). The relaxed volume is 0.7% larger. In the measured cell, the relaxed fractional coordinates put every atom within 0.08 Å of its measured place."], "notes_on_the_results": {"notes": ["Relaxed NbNi₃: space group Pmmn, 8 atoms in the primitive cell, 12.41 Å³ per atom, 9.00 g/cm³", "Neighbours: Nb has 12 Ni at 2.56 to 2.64 Å [anticuboctahedron]. Ni1 has 8 Ni (2 at 2.53, 4 at 2.59 and 2 at 2.70 Å) and 4 Nb (2 at 2.56 and 2 at 2.61 Å) [anticuboctahedron]. Ni2 has 8 Ni at 2.53 to 2.70 Å and 4 Nb (1 at 2.58, 2 at 2.63 and 1 at 2.64 Å) [anticuboctahedron]. The shortest Nb–Nb distance is 3.60 Å.", "Formation energy: −0.315 eV per atom, from bcc Nb (space group Im-3m) and ferromagnetic fcc Ni (space group Fm-3m).", "Magnetism: no moments. No lower state came from starting with parallel spins.", "Band gap (PBE): none, so it is a metal. The density of states at the Fermi level, averaged over about 0.1 eV, is 0.68 per eV per atom."]}, "run_times": {"this_calculation": ["VASP, PBE single point, 4 runs (8 atoms): from 79 s (48 k-points, spin-polarised, light settings) to 3.4 min (240 k-points, spin-polarised, light settings) on 16 vCPUs (AMD EPYC), summing to 8.6 min.", "The learned potential PET-OMat, finite-difference Hessian to precondition DFT's relaxation, 2 runs (8 atoms): 8 to 13 s each on 4 vCPUs (Intel Xeon).", "VASP, PBE relaxation, 2 runs (8 atoms, 2 steps): 2.2 min (200 k-points) and 3.1 min (490 k-points) on 16 vCPUs (AMD EPYC).", "VASP, PBE single point with band energies (8 atoms, 480 k-points, bands at 215 k-points): 4.8 min on 16 vCPUs (AMD EPYC).", "Together these used 5.0 vCPU-hours."]}}